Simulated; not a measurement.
{"material": "amorphous Zr₅₅Si₃₆Hf₉ oxide", "family": "amorphous high-κ oxides", "design": {"base": "Zr", "second": "Hf", "second_percent": 9, "third": "Si", "third_percent": 36, "fourth": null, "fourth_percent": 0, "nitrogen": 0}, "nominal_atomic_percent": {"Hf": 3.0, "O": 66.67, "Si": 12.0, "Zr": 18.33}, "method": "One cell of this glass, which learned potentials quenched from the melt and DFT then relaxed. One cell's values scatter about the glass's. Springs kept the hot anions from pairing. So fast a quench leaves more disorder than a real glass has, and the composition may really crystallise or unmix. VASP then calculated the cells in r²SCAN+rVV10 at one k-point, without spin. A cell counts as relaxed if no force is over 0.15 eV/Å. A learned potential proposes how the ions follow a strain or a field, and directions in which it slides are pinned. That can leave one cell's modulus a fifth too high. The moduli are Voigt's averages, an upper bound. Neighbours are counted within 1.32 times the cation's usual distance to its three nearest anions, and their means are over the cations. The mean bond length averages each kind of bond's median. The formation energy is from the elements' crystals and molecules, whose runs had their own cutoff and k-meshes, with no correction. The electrons' responses are plain r²SCAN's. The spectrum is of independent electrons on a finer mesh, with the empty bands raised by HSE06's shift. Tauc's line is fitted where α is 30,000 to 200,000 per cm, and no gap is given where it ends well below the cells' lowest transitions. The index is at 633 nm, from ε∞ in a finite field, with that spectrum's dispersion.", "check_against_measurements": {"summary": "Against measurements on dense films and bulk glasses of oxides and oxynitrides, this method's mean error, and its root-mean-square error in a change, were: density 1% low and 5% (45 cases); Young's modulus 18% low and 21% (29 cases); index 1% high and 3% (34 cases); dielectric constant κ 3% low and 37% (76 cases); Tauc gap 13% low and 23% (31 cases, and 1 with no value). Over amorphous materials of all sorts, they were 1% high and 2% for 50 bond lengths, and 1% high and 13% for 53 coordination numbers. No formation energy or thermal conductivity was compared.", "properties": {"density": {"bar": "met", "least_change_taken_as_resolved": "12%"}, "Young's modulus": {"bar": "missed, with an error in a change of 21% (23% among films), against a bar of 11% and 64% for predicting no change", "least_change_taken_as_resolved": "26%"}, "refractive index": {"bar": "missed, with an error in a change of 4.1% among films, against a bar of 3.5% and 19% for predicting no change", "least_change_taken_as_resolved": "7%"}, "dielectric constant κ": {"bar": "missed, with an error in a change of 37% (45% among films), against a bar of 15% and 90% for predicting no change", "least_change_taken_as_resolved": "57%"}, "Tauc gap": {"bar": "missed, with an error in a change of 23%, against a bar of 9% and 39% for predicting no change", "least_change_taken_as_resolved": "26%"}, "mean bond length": {"bar": "missed, with an error in a change of 2.7% among films, against a bar of 2% and 22% for predicting no change", "least_change_taken_as_resolved": "4%"}, "mean coordination number": {"bar": "missed, with an error in a change of 13% (15% among films), against a bar of 10% and 69% for predicting no change", "least_change_taken_as_resolved": "17%"}}}, "known_limit": "In the comparison with measurements, five of nine films with much La or Zr had a calculated κ of 1.6 to 1.8 times the measured one, though two of LaLuO₃ had a third too little. So a rise in κ that comes from adding either may not be real.", "atoms_in_the_cell": {"Hf": 3, "O": 66, "Si": 12, "Zr": 18}, "density_g_per_cm3": 4.668, "youngs_modulus_gpa": 92.761, "mean_coordination": 5.697, "mean_bond_length_angstrom": 2.005, "formation_energy_ev_per_atom": -3.358, "bulk_modulus_gpa": 72.805, "shear_modulus_gpa": 36.02, "failures": [], "structure_from_the_learned_potential": {"cubic_cell_side_angstrom": 10.894, "positions_angstrom": {"Hf": [[10.593, 6.232, 8.758], [1.545, 7.291, 0.395], [7.481, 4.718, 7.662]], "O": [[2.83, 6.133, 4.648], [4.02, 9.972, 9.602], [8.531, 1.719, 6.865], [7.283, 3.354, 1.761], [10.415, 10.366, 4.267], [1.942, 0.675, 4.753], [3.564, 5.848, 7.296], [7.232, 0.726, 4.696], [3.57, 7.114, 0.054], [1.293, 8.033, 5.025], [1.374, 2.63, 0.121], [6.264, 7.278, 1.156], [1.835, 0.024, 8.634], [6.44, 10.728, 6.976], [9.71, 4.025, 1.888], [6.356, 2.857, 6.31], [4.164, 8.087, 2.172], [10.376, 7.177, 10.767], [7.688, 3.121, 8.965], [10.01, 9.943, 10.871], [3.927, 10.675, 6.712], [8.286, 3.068, 4.494], [2.777, 2.826, 2.613], [0.071, 4.199, 9.176], [4.98, 5.271, 0.315], [4.734, 1.56, 4.69], [1.605, 6.559, 9.33], [5.971, 4.97, 9.074], [5.484, 7.559, 9.016], [5.271, 8.422, 6.205], [1.621, 2.422, 8.382], [10.279, 1.326, 9.405], [10.73, 5.337, 4.463], [8.275, 9.167, 1.947], [4.64, 2.714, 0.516], [10.747, 1.976, 3.961], [6.929, 1.435, 10.766], [8.905, 0.679, 1.759], [7.855, 5.152, 0.197], [5.109, 1.68, 8.89], [8.131, 8.478, 10.242], [1.673, 5.714, 1.664], [5.717, 10.218, 1.163], [5.492, 6.67, 4.305], [2.906, 8.478, 7.952], [9.37, 4.473, 6.845], [1.597, 9.221, 10.389], [0.502, 6.047, 6.866], [6.601, 10.335, 9.454], [3.637, 2.789, 6.663], [0.973, 8.375, 2.032], [10.244, 8.282, 8.539], [9.814, 7.78, 3.342], [4.01, 10.48, 3.207], [4.194, 5.556, 2.465], [8.451, 6.12, 8.738], [0.258, 0.895, 6.526], [2.8, 4.341, 9.926], [7.66, 7.747, 5.226], [4.722, 4.2, 4.661], [7.909, 5.778, 2.803], [6.133, 9.242, 3.582], [0.734, 0.294, 1.79], [2.987, 0.57, 0.663], [6.379, 5.93, 6.618], [0.62, 3.423, 6.257]], "Si": [[1.468, 3.445, 9.609], [4.262, 5.628, 4.109], [4.992, 9.436, 2.435], [7.644, 2.039, 5.518], [8.249, 4.688, 1.71], [10.743, 4.777, 5.947], [9.761, 8.542, 10.04], [4.802, 2.893, 5.582], [2.519, 9.543, 9.11], [6.22, 7.203, 5.678], [0.297, 0.736, 4.893], [4.694, 6.735, 1.282]], "Zr": [[0.792, 6.863, 3.536], [7.753, 10.451, 0.471], [10.247, 9.663, 2.419], [9.173, 2.358, 2.831], [3.992, 5.947, 9.171], [10.352, 2.451, 7.719], [2.499, 0.896, 2.654], [5.492, 10.628, 5.102], [4.794, 0.741, 10.681], [2.482, 1.174, 6.857], [6.953, 1.229, 8.455], [6.989, 6.783, 10.133], [2.248, 7.119, 6.499], [7.764, 7.673, 3.238], [5.237, 9.418, 8.033], [0.825, 0.557, 10.574], [6.415, 3.525, 10.737], [3.12, 4.071, 1.174]]}}, "structure_relaxed_by_dft": {"cubic_cell_side_angstrom": 10.83, "positions_angstrom": {"Hf": [[10.546, 6.204, 8.619], [1.543, 7.228, 0.394], [7.479, 4.691, 7.54]], "O": [[2.909, 6.198, 4.521], [3.974, 10.062, 9.509], [8.438, 1.715, 6.761], [7.295, 3.339, 1.706], [10.291, 10.221, 4.29], [1.821, 0.64, 4.791], [3.568, 5.762, 7.207], [7.129, 0.755, 4.594], [3.558, 7.001, 0.044], [1.252, 7.99, 5.01], [1.287, 2.749, 0.269], [6.298, 7.362, 1.216], [1.668, 10.722, 8.538], [6.343, 10.68, 6.908], [9.738, 3.955, 1.869], [6.25, 2.823, 6.274], [4.114, 8.019, 2.128], [10.313, 7.118, 10.687], [7.813, 3.089, 8.845], [9.993, 9.873, 10.808], [3.833, 10.62, 6.671], [8.135, 3.142, 4.439], [2.616, 2.812, 2.76], [0.066, 4.186, 9.128], [5.294, 5.467, 0.156], [4.607, 1.564, 4.62], [1.595, 6.503, 9.281], [5.958, 4.839, 8.895], [5.488, 7.505, 8.923], [5.129, 8.325, 6.126], [1.585, 2.246, 8.589], [10.093, 1.325, 9.447], [10.825, 5.149, 4.438], [8.227, 9.112, 1.934], [4.632, 2.827, 0.594], [10.527, 1.928, 4.075], [6.918, 1.441, 10.702], [8.859, 0.657, 1.733], [7.959, 5.09, 0.112], [5.152, 1.866, 8.915], [8.087, 8.448, 10.162], [1.655, 5.655, 1.697], [5.635, 10.219, 1.153], [5.557, 6.625, 4.173], [2.981, 8.38, 7.983], [9.429, 4.45, 6.812], [1.67, 9.158, 10.423], [0.668, 5.962, 6.807], [6.541, 10.291, 9.372], [3.553, 2.761, 6.659], [0.979, 8.307, 2.036], [10.232, 8.252, 8.464], [9.747, 7.674, 3.307], [3.92, 10.376, 3.196], [4.252, 5.458, 2.332], [8.395, 6.116, 8.612], [0.133, 0.833, 6.591], [2.809, 4.31, 9.913], [7.602, 7.794, 5.189], [4.666, 4.183, 4.619], [7.919, 5.728, 2.735], [6.065, 9.206, 3.548], [0.704, 0.306, 1.803], [2.929, 0.697, 0.678], [6.352, 5.879, 6.496], [0.729, 3.289, 6.379]], "Si": [[1.443, 3.462, 9.633], [4.304, 5.599, 3.98], [4.931, 9.377, 2.396], [7.534, 2.063, 5.434], [8.295, 4.654, 1.643], [0.019, 4.659, 5.945], [9.715, 8.488, 9.964], [4.693, 2.879, 5.551], [2.503, 9.472, 9.085], [6.182, 7.182, 5.605], [0.167, 0.669, 4.961], [4.744, 6.714, 1.233]], "Zr": [[0.769, 6.795, 3.524], [7.704, 10.38, 0.441], [10.178, 9.58, 2.418], [9.061, 2.334, 2.812], [4.008, 5.881, 9.081], [10.179, 2.43, 7.768], [2.423, 0.863, 2.728], [5.4, 10.58, 5.043], [4.751, 0.843, 10.659], [2.36, 1.162, 6.859], [6.931, 1.238, 8.375], [6.966, 6.702, 10.078], [2.38, 7.136, 6.385], [7.669, 7.616, 3.182], [5.178, 9.35, 7.985], [0.808, 0.592, 10.515], [6.425, 3.51, 10.612], [2.914, 3.967, 1.27]]}}, "run_times": ["melt and quench on the learned potential PET-MAD-S 1.6 (with VASP's single points, to correct its pressure), 6 runs (99 to 102 atoms): 4,852 to 8,356 s each on 4 vCPUs (AMD EPYC).", "r²SCAN+rVV10 relaxation in VASP, 6 runs (99 to 102 atoms): 338 to 713 s each on 16 vCPUs (AMD EPYC).", "r²SCAN response to a field in VASP, 4 runs (99 to 102 atoms): 1,049 to 5,145 s each on 16 vCPUs (AMD EPYC, Intel Xeon).", "r²SCAN+rVV10 force constants in VASP, 4 runs (99 to 102 atoms): 638 to 890 s each on 16 vCPUs (AMD EPYC).", "r²SCAN+rVV10 elastic constants in VASP, 6 runs (99 to 102 atoms): 701 to 1,259 s each on 16 vCPUs (AMD EPYC, Intel Xeon).", "HSE06 levels in VASP, 4 runs (99 to 102 atoms): 192 to 506 s each on 16 vCPUs (AMD EPYC).", "r²SCAN optical spectrum in VASP, 4 runs (99 to 102 atoms): 708 to 1,269 s each on 16 vCPUs (AMD EPYC)."]}